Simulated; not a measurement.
{"formula": "MgTa2O6", "space_group": "P4_2/mnm", "property": "surface energy and band edges", "of": {"face": "(1 0 1)", "termination": "O, with half a plane of Mg at 0.11 Å and O at 1.42 Å beneath it as cut"}, "method": {"name": "r²SCAN on a slab, with HSE06 for the band edges that are marked so", "program": "dft", "known_error": "In our tests on ten faces, ionisation energies were on average 0.4 eV off in HSE06 and 0.8 in r²SCAN, and up to 1.1 and 1.7 too low (MgO), and seven faces' affinities 0.3 and 0.4 eV off on average, and up to 0.9 and 1.2; the surface energy is untested."}, "notes": ["The cut isn't flat, but goes round some atoms.", "The cut breaks 12.3 Mg–O (2.08 to 2.11 Å) and 8.2 Ta–O (1.99 Å) bonds per nm², for the two new faces together.", "The slab is bare and stoichiometric. A learned potential (PET-OMat) chose its cut and starting positions, from which r²SCAN relaxed it, with its middle held. A reconstruction may have been missed.", "The values leave out spin–orbit coupling.", "The remaining notes are on the crystal's structure and ground state.", "A real form can lie above another if it is made at high pressure or temperature. DFT can also misrank two forms, as r²SCAN puts rutile above anatase, and hcp Co above bcc.", "In a wide-gap oxide of Ti, V, Nb, Ta, Mo or W, the gap in r²SCAN is typically 0 to 15% below the measured edge of absorption, by our tests."], "caution": "Some of these results are doubtful; see the notes after them.", "values": {"surface_energy_J_per_m2": 1.48, "ionisation_energy_eV": 6.85, "electron_affinity_eV": 3.45, "ionisation_energy_hse06_eV": 7.64, "electron_affinity_hse06_eV": 3.19, "gap_at_face_eV": 3.4, "tensile_surface_stress_averaged_over_directions_N_per_m": 0.4, "outer_atoms_move_out_from_slab_middle_A": {"O": {"least": -0.05, "greatest": 0.08}}}, "structure": {"cell": {"a": 4.724, "c": 9.191}, "sites": [["Mg", "2a", 0, 0, 0], ["Ta", "4e", 0, 0, 0.3322], ["O", "4f", 0.3106, 0.3106, 0], ["O", "8j", 0.2977, 0.2977, 0.3244]], "relaxed_in": "r²SCAN", "starting_structure": "a measured one from the Crystallography Open Database", "slab": {"atoms": 90, "thickness_A": 21.0, "surface_cell": {"a": 4.72, "b": 10.33, "gamma": 90.0}}}, "ground_state": {"method": "r²SCAN", "program": "dft", "energy_above_hull_meV_per_atom": 6, "magnetic_order": "none"}, "notes_on_the_results": {"notes": ["Relaxing forms new Mg–O bonds of 2.01 Å in place of severed ones.", "It moves Mg atoms by up to 2.1 Å, so the values are of a face that has rearranged, and may no longer end as it was cut.", "The surface stress isn't converged with thickness: a thinner slab gives 0.2 N/m.", "Another cut of this face gives 1.4 J/m².", "The remaining notes are on the crystal's structure and ground state.", "The crystal lies 6 meV per atom above another structure of this formula, one built by analogy with a form of CdTa₂O₆, in space group Pbcn."]}, "run_times": {"this_property": ["The learned potential PET-OMat, first guess at the structure, which DFT may not use (18 atoms): 11 s on 4 vCPUs (AMD EPYC).", "The learned potential PET-OMat, screening and relaxations of candidate slabs, 3 runs (at most 128 atoms): from 3.1 min (1 face) to 7.9 min (13 faces) on 16 vCPUs, summing to 14 min.", "r²SCAN relaxation in a fixed cell, 2 runs (cell with vacuum): 13 s (72 atoms, 6 k-points, 6 steps) and 36 s (108 atoms, 4 k-points, 9 steps) on one H100 GPU.", "r²SCAN relaxation in a fixed cell, 6 runs (cell with vacuum): from 88 s (54 atoms, 8 k-points, 5 steps) to 29 min (180 atoms, 4 k-points, 7 steps) on 16 vCPUs, summing to 59 min.", "r²SCAN single point, 9 runs (cell with vacuum): from 18 s (72 atoms, 9 k-points) to 6.8 min (180 atoms, 6 k-points) on 16 vCPUs, summing to 17 min.", "r²SCAN single point, 7 runs: from 6 s (18 atoms, 72 k-points) to 93 s (54 atoms, 10 k-points, cell with vacuum) on 4 vCPUs, summing to 3.5 min.", "r²SCAN single point with band energies, 4 runs (cell with vacuum): from 3.0 min (108 atoms, 9 k-points, bands at 14 k-points) to 29 min (180 atoms, 6 k-points, bands at 12 k-points) on 16 vCPUs, summing to 42 min.", "r²SCAN single point with band energies, 2 runs (18 atoms, bands at 1 k-point): 3 s (32 k-points) and 4 s (75 k-points) on 4 vCPUs (AMD EPYC).", "HSE06 single point with band energies (18 atoms, 32 k-points, bands at 1 k-point): 28 s on 16 vCPUs (Intel Xeon).", "HSE06 single point, 3 runs (cell with vacuum): from 7.4 min to 21 min (both of those: 54 atoms, 6 k-points) on 16 vCPUs, summing to 38 min.", "HSE06 single point, unfinished (108 atoms, 4 k-points, cell with vacuum): 5.0 h on 32 vCPUs (Intel Xeon).", "Together these used 206 vCPU-hours and 50 s of an H100.", "These runs were for 4 cuts of its faces together."]}}